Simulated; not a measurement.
{"formula": "Pd4Ga", "space_group": "Fdd2", "property": "optical response and colour of a metal", "method": {"name": "r²SCAN", "program": "dft", "known_error": "In our tests on 21 metals, its reflectance near 633 nm missed the measured one by 4 percentage points in the median, but by 19 to 28 in copper, TiN and AuAl₂, and in an earlier test by 38 in VN."}, "notes": ["The spectrum is that of independent particles, without local fields or spin–orbit coupling. The free electrons' damping isn't calculated, but taken as 0.1 eV. The transitions between bands are smeared by 0.1 eV, and their lifetimes, which would smooth peaks and dips, are left out.", "A reflectance is a flat surface's at normal incidence, and the colour is that of its mirror reflection in daylight. They and ε are means over polarisations. The film is free-standing and has that mean ε, and the sunlight is AM1.5G. The sphere is far smaller than the wavelength, and a value for a range is a mean over photon energy.", "The lowest plasmon is taken as the first energy at which ε₁ rises through zero with an ε₂ under 2, or under 5 if that zero is sharp."], "structure": {"cell": {"a": 9.521, "b": 13.107, "c": 4.783}, "sites": [["Pd", "16b", 0.0345, 0.197, 0], ["Pd", "16b", 0.0384, 0.0976, 0.5037], ["Ga", "8a", 0, 0, 0.034]], "relaxed_in": "r²SCAN", "starting_structure": "a calculated one from the Alexandria database"}, "values": {"unscreened_plasma_energy_of_free_electrons_eV": 3.94, "polarisation_of_plasmon_and_onset": "none, as they are those of the mean ε", "lowest_plasmon_eV": null, "interband_onset_eV": null, "reflectance_percent": {"450 nm": 58, "550 nm": 60, "633 nm": 62, "650 nm": 62}, "permittivity_at_633_nm": {"ε1": -6.9, "ε2": 22}, "interband_ε2": {"0.5 eV": 86, "0.75 eV": 57, "1 eV": 41, "1.25 eV": 33, "1.5 eV": 28, "2 eV": 21, "3 eV": 11, "5 eV": 6.1}, "plasmonic_quality_−ε1/ε2_at_633_nm": 0.31, "colour_CIELAB": {"L*": 82, "a*": 0, "b*": 2, "C*": 2}, "sunlight_absorbed_by_an_opaque_piece_percent": 36, "daylight_through_a_10_nm_film_percent": 22, "width_of_hyperbolic_range_eV": 0.0, "absorption_of_a_small_sphere_in_water_um2_per_um3": {"400 to 700 nm": 17, "700 to 1350 nm": 4.6}, "mean_interband_ε2_from_800_to_2500_nm": 46}, "ground_state": {"method": "r²SCAN", "program": "dft", "energy_above_hull_meV_per_atom": 69, "magnetic_order": "none"}, "notes_on_the_results": {"notes": ["The free electrons' plasma energy is 3.94 eV (4.0 along a, 3.9 along b and 3.9 along c). The mean ε₁ first rises through zero at 7.24 eV, but with an ε₂ of 3.4 that is too damped to count as a plasmon. With such a loss a zero counts only if its width is under a fifth of its energy, and this one's width is 6.78 eV. The mean ε has no plasmon up to 24 eV.", "The mean ε₂ of the transitions between bands is already over 1 at 0.3 eV, the lowest energy that is looked at, so no onset is given.", "At 633 nm, depending on the polarisation, it reflects 61% along a, 63% along b and 62% along c, a contrast of 3 points by the unrounded values.", "The absorption of a small sphere of it in water has no strong, clear peak between 0.5 and 5 eV, but rises to 76 μm² per μm³ by 5 eV. The sphere's plasmon needs ε₁ near −3.5 and a small ε₂.", "From 7.12 eV to 7.63 eV, ε₁ is negative for one polarisation and positive for another. But to count as hyperbolic it has to be larger in size than ε₂ in both, and no such range is 0.05 eV wide. Within that stretch it comes nearest at 7.28 eV, where ε is 0.11 + 3.2i along a, 0.16 + 3.5i along b and −0.16 + 3.4i along c."]}, "run_times": {"this_property": ["r²SCAN single point with independent-particle optics (10 atoms, 480 k-points, 240-point k-mesh for the optics, 173 bands, k·p interpolation between the k-points): 2.3 min on 4 vCPUs (AMD EPYC)."]}}